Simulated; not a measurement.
{"material": "amorphous SiO₂/largely crystalline HfO₂ with an oxide layer of Al, at 3.6×10¹⁴ cations/cm²", "family": "thinner and thicker dipole layers between amorphous silica and largely crystalline hafnia", "design": {"dopant": "Al", "codopant": null, "share": 50, "cations": 4}, "added_cations_1e14_per_cm2": {"Al": 3.63}, "method": "Learned potentials made this structure. NEP89 quenched the two films, and PET-MAD relaxed them, and then, with every mass set to 25 u, melted the middle of the stack at 5000 K, held it at 3200 K for 4.5 ps, cooled it to 1400 K in 9 ps and then to 100 K, and relaxed it. r²SCAN at 500 eV (PAW, Γ point, dipole correction) then relaxed it for up to 12 steps, towards 0.12 eV/Å. Atoms tagged 0 stayed where the potentials put them, and those tagged 2 moved as one body. The undoped stacks' and crystalline oxides' values were calculated beforehand in the DFT code, with the same PAW files. A threshold shift is the vacuum step of a blank, which is the same stack with a layer of HfO₂, less this stack's. The blank's layer has as many cations as this one. What HSE06 adds to the blank is taken from a blank with eight. No cell was tested for whether bonds still join the silica to the hafnia.", "check_against_measurements": "At this dose the method failed its check. With La, Al and Y, mean shifts from the blank were 0.165 V off, where predicting no shift gives 0.166, though the three came out in the measured order. From the stack with no layer, which wasn't the check's zero, they were 0.05 V off. The measured values were interpolated or scaled from other doses, and the other elements and quantities are unchecked at this one. Measured with Al alone, in other stacks: +40 mV for each 10¹⁴/cm² (Suarez-Segovia et al., IEEE Electron Device Letters), and +0.12 V for 0.56 nm of its oxide (Zheng et al., IEEE Transactions on Electron Devices, 2022).", "limits": "There is no silicon channel, gate metal or fixed charge, and the layer was put at the interface by hand. The potentials have no explicit long-range electrostatics. PET-MAD's energies favour large dipoles more than r²SCAN's do, so it probably exaggerates differences between layers. The slab's free faces can set its gap. The melt's height is fixed by an assumed volume for each oxide, which the added thickness mostly repeats.", "note": "This is one small glass. Its step scatters from glass to glass by 0.6 to 1.2 V, depending on the layer, so only the mean of many is a prediction. A state's shares are as the DFT code divides it among the atoms, and another division would give other shares.", "zero_of_the_shifts": "The blank only adds HfO₂ to HfO₂, which should shift nothing, yet its vacuum step lies 0.21 ± 0.05 V from that of the stack with no layer, for an unknown cause. So the zero of these shifts is unsure by about that much, and those from the blank were mostly more negative than the measured ones.", "threshold_shift_of_all_cells_V": {"mean": 0.254, "standard_error": 0.081, "cells": 128, "mean_from_the_stack_with_no_layer": 0.468}, "r2SCAN": {"vacuum_step_hafnia_less_silica_eV": -1.276, "slab_gap_eV": 4.054, "highest_filled_state_shares": {"O": 0.93, "Si": 0.01, "Hf": 0.05, "Al": 0.01}, "lowest_empty_state_shares": {"O": 0.39, "Si": 0.0, "Hf": 0.61, "Al": 0.0}, "threshold_shift_V": -0.295, "largest_force_left_eV_per_angstrom": 0.026, "dopants": {"Al": {"effective_coordination_number": 3.97, "oxygen_bond_angstrom": 1.778, "share_of_its_oxygens_on_Si": 0.71, "share_of_its_oxygens_on_Hf": 0.29}}, "Si_O_Si_bridges": 42, "oxygens_on_one_Si": 11, "O_O_bonds": 0}, "structure_from_the_learned_potentials": {"cell_angstrom": [10.5, 10.5, 27.0], "elements": "O O O O O Si Si O O O O O O O Si O O Si O O O Si Si Si Si O O Si O O O Si O Si O O O O O O O Si O O O Si O Si O O Si Si O O Si O Si O O Si Si O O O Si O Si O O Si O Si Hf Hf Hf Hf Hf O O O O Hf O O Hf O Hf Hf Hf O O O O Hf O Hf O O O O O O O O O O O O O O O Hf Hf O Hf O Hf O O O Hf O Hf O O O O Hf O Hf O Hf Hf Hf O O O O O O O O O Hf Al O Al O O O O Al O Al", "tags": "1110111100111110000111101000101100000110110110000100000100101100011000012121212121222121221112221112222122112112122122121111221111112122122122111111111111", "positions_angstrom": [[2.346, 8.746, 12.722], [1.995, 6.306, 12.262], [1.938, 4.839, 9.937], [6.349, 4.383, 5.53], [7.097, 8.82, 9.221], [1.333, 7.438, 13.403], [1.572, 4.766, 11.536], [4.9, 7.38, 11.315], [3.03, 7.819, 5.882], [0.044, 4.913, 8.261], [2.581, 10.25, 10.078], [9.654, 1.774, 11.904], [8.246, 9.181, 11.793], [5.608, 4.972, 11.08], [2.212, 10.379, 13.323], [4.617, 9.996, 6.051], [5.6, 1.878, 5.536], [1.66, 4.864, 8.317], [2.139, 3.711, 7.285], [1.929, 6.984, 14.801], [7.569, 6.889, 10.945], [6.233, 3.518, 11.389], [2.46, 8.91, 9.147], [7.954, 4.515, 5.794], [6.034, 6.45, 10.593], [3.749, 8.804, 8.231], [10.024, 2.492, 7.216], [2.183, 3.877, 5.664], [6.277, 2.728, 9.943], [4.959, 3.397, 7.61], [0.725, 0.338, 13.567], [10.183, 1.753, 10.392], [3.728, 3.622, 5.234], [8.817, 10.15, 5.93], [9.662, 0.844, 5.199], [1.021, 2.878, 5.068], [1.15, 9.013, 8.229], [9.098, 2.709, 14.296], [6.08, 6.48, 8.957], [2.187, 6.271, 7.722], [0.117, 4.399, 12.08], [3.617, 2.71, 12.87], [5.723, 0.973, 8.009], [9.568, 8.343, 9.632], [2.332, 7.699, 10.13], [6.803, 7.678, 8.081], [1.872, 5.429, 5.255], [10.202, 9.527, 8.713], [5.679, 7.827, 6.912], [2.969, 1.13, 12.207], [5.149, 3.364, 5.982], [10.038, 2.383, 5.588], [9.385, 9.998, 7.432], [8.171, 4.303, 7.41], [5.798, 0.552, 6.427], [3.838, 2.023, 9.668], [9.48, 3.697, 8.158], [8.848, 3.365, 5.048], [1.302, 2.108, 10.35], [4.233, 8.568, 6.717], [8.141, 8.357, 10.448], [9.374, 2.942, 9.595], [7.244, 10.468, 6.047], [8.555, 5.945, 5.278], [9.135, 7.288, 5.997], [2.747, 3.795, 12.081], [5.219, 2.299, 8.804], [8.223, 7.359, 7.356], [0.26, 7.228, 6.175], [1.817, 6.752, 6.21], [8.934, 8.699, 5.196], [2.668, 1.282, 10.466], [1.121, 1.357, 21.516], [5.55, 4.889, 17.787], [3.716, 3.107, 20.431], [10.395, 8.304, 17.866], [8.964, 6.607, 20.407], [4.129, 3.179, 18.25], [2.6, 4.856, 20.135], [6.856, 4.754, 15.997], [7.844, 4.858, 20.123], [3.189, 3.124, 16.385], [5.087, 3.111, 21.904], [7.529, 10.101, 21.941], [6.381, 1.355, 21.527], [9.221, 10.118, 18.249], [3.717, 6.609, 20.428], [8.16, 3.262, 16.245], [8.962, 10.107, 20.407], [2.273, 3.104, 21.952], [9.337, 5.083, 16.182], [1.222, 6.809, 17.686], [3.752, 8.349, 16.475], [6.381, 4.857, 21.524], [10.331, 3.106, 21.883], [1.126, 4.854, 21.518], [4.395, 1.369, 16.416], [4.206, 4.961, 16.218], [1.722, 4.503, 16.799], [5.126, 1.363, 19.945], [5.126, 8.357, 19.944], [7.53, 6.607, 21.938], [2.272, 6.607, 21.944], [4.029, 10.12, 18.342], [7.846, 8.356, 20.12], [10.373, 1.36, 19.926], [6.775, 3.228, 18.019], [9.604, 3.061, 17.94], [10.374, 8.361, 19.928], [9.254, 6.587, 18.349], [3.12, 10.354, 14.598], [6.383, 8.354, 21.522], [7.818, 6.688, 15.986], [7.529, 3.108, 21.94], [1.125, 8.358, 21.515], [4.006, 6.545, 18.305], [3.714, 10.11, 20.427], [5.085, 10.11, 21.899], [6.525, 6.645, 17.789], [2.271, 10.107, 21.948], [3.009, 10.328, 16.611], [9.74, 0.932, 16.037], [5.716, 1.455, 17.888], [6.556, 10.107, 18.014], [10.332, 6.608, 21.882], [5.085, 6.608, 21.904], [1.862, 1.677, 16.944], [5.37, 8.374, 17.781], [10.355, 7.884, 13.243], [2.849, 6.462, 16.552], [5.139, 2.729, 12.36], [0.017, 5.031, 17.755], [8.962, 3.108, 20.408], [0.124, 1.15, 17.751], [2.598, 1.359, 20.133], [10.374, 4.855, 19.93], [7.178, 1.44, 16.294], [2.6, 8.36, 20.134], [5.124, 4.862, 19.945], [1.23, 9.804, 17.496], [10.329, 10.113, 21.881], [7.845, 1.356, 20.129], [10.166, 0.324, 9.681], [7.964, 10.023, 16.39], [3.227, 7.518, 11.536], [6.625, 8.501, 16.118], [8.675, 8.521, 13.364], [7.876, 7.154, 14.138], [8.531, 10.06, 14.312], [7.639, 3.688, 12.079], [3.294, 2.792, 14.402], [9.666, 0.942, 14.2], [9.211, 8.274, 16.308], [9.24, 3.354, 12.609]]}, "structure_after_r2SCAN": {"cell_angstrom": [10.5, 10.5, 27.0], "elements": "O O O O O Si Si O O O O O O O Si O O Si O O O Si Si Si Si O O Si O O O Si O Si O O O O O O O Si O O O Si O Si O O Si Si O O Si O Si O O Si Si O O O Si O Si O O Si O Si Hf Hf Hf Hf Hf O O O O Hf O O Hf O Hf Hf Hf O O O O Hf O Hf O O O O O O O O O O O O O O O Hf Hf O Hf O Hf O O O Hf O Hf O O O O Hf O Hf O Hf Hf Hf O O O O O O O O O Hf Al O Al O O O O Al O Al", "tags": "1110111100111110000111101000101100000110110110000100000100101100011000012121212121222121221112221112222122112112122122121111221111112122122122111111111111", "positions_angstrom": [[2.757, 8.74, 12.633], [2.319, 6.28, 12.242], [2.061, 4.842, 9.893], [6.349, 4.383, 5.53], [7.113, 8.787, 9.251], [1.751, 7.47, 13.375], [1.814, 4.785, 11.5], [5.098, 7.389, 11.22], [3.03, 7.819, 5.882], [0.044, 4.913, 8.261], [2.632, 10.255, 10.049], [9.872, 1.785, 11.922], [8.422, 9.131, 11.756], [5.761, 4.941, 11.063], [2.628, 10.373, 13.167], [4.617, 9.996, 6.051], [5.6, 1.878, 5.536], [1.66, 4.864, 8.317], [2.139, 3.711, 7.285], [2.446, 7.088, 14.744], [7.714, 6.814, 10.87], [6.46, 3.508, 11.302], [2.459, 8.91, 9.139], [7.954, 4.515, 5.794], [6.179, 6.396, 10.535], [3.749, 8.804, 8.231], [10.024, 2.492, 7.216], [2.183, 3.877, 5.664], [6.436, 2.756, 9.839], [4.959, 3.397, 7.61], [1.148, 0.345, 13.315], [10.296, 1.745, 10.365], [3.728, 3.622, 5.234], [8.817, 10.15, 5.93], [9.662, 0.844, 5.199], [1.021, 2.878, 5.068], [1.15, 9.013, 8.229], [9.555, 2.811, 14.177], [6.155, 6.417, 8.906], [2.187, 6.271, 7.722], [0.354, 4.454, 12.028], [3.894, 2.698, 12.731], [5.723, 0.973, 8.009], [9.609, 8.296, 9.57], [2.382, 7.691, 10.119], [6.803, 7.678, 8.081], [1.872, 5.429, 5.255], [10.202, 9.527, 8.713], [5.679, 7.827, 6.912], [3.272, 1.15, 12.068], [5.149, 3.364, 5.982], [10.038, 2.383, 5.588], [9.385, 9.998, 7.432], [8.171, 4.303, 7.41], [5.798, 0.552, 6.427], [3.937, 2.059, 9.64], [9.48, 3.697, 8.158], [8.848, 3.365, 5.048], [1.405, 2.093, 10.283], [4.233, 8.568, 6.717], [8.22, 8.307, 10.424], [9.451, 2.932, 9.604], [7.244, 10.468, 6.047], [8.555, 5.945, 5.278], [9.135, 7.288, 5.997], [2.982, 3.762, 11.96], [5.297, 2.324, 8.785], [8.223, 7.359, 7.356], [0.26, 7.228, 6.175], [1.817, 6.752, 6.21], [8.934, 8.699, 5.196], [2.781, 1.289, 10.404], [2.067, 1.43, 21.294], [6.372, 4.955, 17.557], [4.661, 3.181, 20.209], [11.256, 8.374, 17.626], [9.91, 6.68, 20.185], [4.99, 3.243, 18.028], [3.545, 4.929, 19.913], [7.653, 4.824, 15.841], [8.79, 4.931, 19.901], [3.97, 3.2, 16.193], [6.032, 3.185, 21.682], [8.474, 10.175, 21.719], [7.326, 1.429, 21.305], [10.092, 10.175, 18.034], [4.662, 6.682, 20.206], [8.94, 3.331, 16.142], [9.908, 10.18, 20.184], [3.218, 3.178, 21.73], [10.153, 5.128, 15.997], [2.089, 6.874, 17.542], [4.57, 8.425, 16.239], [7.327, 4.93, 21.302], [11.276, 3.18, 21.66], [2.071, 4.928, 21.295], [5.198, 1.45, 16.125], [5.0, 5.024, 15.978], [2.543, 4.594, 16.601], [6.071, 1.437, 19.723], [6.072, 8.431, 19.722], [8.475, 6.681, 21.716], [3.217, 6.681, 21.722], [4.903, 10.219, 18.101], [8.791, 8.43, 19.898], [11.319, 1.434, 19.704], [7.595, 3.29, 17.842], [10.444, 3.135, 17.781], [11.319, 8.434, 19.706], [10.11, 6.67, 18.116], [3.589, 10.416, 14.397], [7.328, 8.428, 21.3], [8.642, 6.731, 15.865], [8.475, 3.182, 21.718], [2.07, 8.432, 21.293], [4.865, 6.613, 18.068], [4.66, 10.184, 20.205], [6.031, 10.184, 21.677], [7.369, 6.711, 17.608], [3.216, 10.181, 21.726], [3.822, 10.404, 16.386], [10.504, 1.063, 15.786], [6.512, 1.508, 17.645], [7.403, 10.174, 17.848], [11.278, 6.682, 21.66], [6.031, 6.682, 21.682], [2.716, 1.758, 16.875], [6.203, 8.448, 17.562], [10.801, 7.958, 13.135], [3.662, 6.545, 16.348], [5.421, 2.686, 12.271], [0.862, 5.102, 17.551], [9.908, 3.181, 20.186], [0.931, 1.224, 17.497], [3.543, 1.433, 19.91], [11.319, 4.929, 19.708], [7.963, 1.495, 16.139], [3.546, 8.434, 19.912], [6.069, 4.935, 19.722], [2.045, 9.876, 17.201], [11.275, 10.186, 21.659], [8.79, 1.43, 19.907], [10.186, 0.306, 9.696], [8.771, 10.091, 16.247], [3.439, 7.519, 11.411], [7.446, 8.574, 15.961], [9.121, 8.573, 13.265], [8.458, 7.138, 14.019], [9.077, 10.146, 14.153], [7.88, 3.7, 11.959], [3.62, 2.797, 14.266], [10.146, 1.06, 13.924], [10.044, 8.347, 16.078], [9.48, 3.444, 12.52]]}, "run_times": ["melt and quench of 2 cells with the learned potential PET-MAD, 64 runs (154 atoms): 1,910 to 7,190 s each on 4 vCPUs (AMD EPYC, Intel Xeon).", "r²SCAN relaxation, 128 runs (154 atoms): 103 to 840 s each on 16 vCPUs (AMD EPYC, Intel Xeon).", "HSE06 single point, 4 runs (154 atoms): 361 to 595 s each on 16 vCPUs (AMD EPYC)."]}